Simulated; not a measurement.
{"formula": "NH4OCN", "space_group": "P4/nmm", "property": "band gap under pressure", "method": {"name": "r²SCAN+rVV10, from cells of slightly less and more volume with the shape and atoms relaxed, at 0 K", "program": "dft", "known_error": "In our tests of r²SCAN on nine mostly stiff crystals without moments, the gap's dE/d ln V was on average 1.0 eV from the measured one and its dE/dP 7 meV per GPa, though a soft crystal's error per GPa can be many times that."}, "notes": ["Its molecules, chains or layers are only weakly bound to one another, so the modulus, and any slope per GPa, is rough.", "The remaining notes are on the crystal's structure and ground state.", "In a crystal of molecules, the gap in r²SCAN+rVV10 was typically 35 to 45% narrower than by G₀W₀ in our tests."], "caution": "Some of these results are doubtful; see the notes after them.", "structure": {"origin_choice": 2, "cell": {"a": 4.982, "c": 5.537}, "sites": [["C", "2c", 0.25, 0.25, 0.5014], ["H", "8i", 0.25, 0.5808, 0.1081], ["O", "2c", 0.25, 0.25, 0.7175], ["N", "2a", 0.75, 0.25, 0], ["N", "2c", 0.25, 0.25, 0.2851]], "relaxed_in": "r²SCAN+rVV10", "starting_structure": "a calculated one from the Open Quantum Materials Database"}, "values": {"gap_slope_with_pressure_meV_per_GPa": 80.6, "gap_slope_with_log_volume_eV": -1.95, "least_direct_gap_slope_with_log_volume_eV": -2.92, "hydrostatic_bulk_modulus_GPa": 24.2}, "ground_state": {"method": "r²SCAN+rVV10", "program": "dft", "energy_above_hull_meV_per_atom": 50, "band_gap_eV": 5.12, "magnetic_order": "none"}, "notes_on_the_results": {"notes": ["With 2% less and more volume (steps of 0.02 in ln V), and the shape and atoms relaxed, the pressure changes by +0.51 and −0.46 GPa, which is a bulk modulus of 24.2 GPa. Each 1% of volume changes a by 0.41% and c by 0.18%.", "The r²SCAN+rVV10 gap changes by +40 meV when squeezed and by −38 meV when stretched, so dE/d ln V is −1.95 eV and dE/dP is 80.6 meV per GPa.", "The least direct gap changes by +60 meV when squeezed and by −57 meV when stretched, so its dE/d ln V is −2.92 eV and its dE/dP is 120.6 meV per GPa.", "Its elastic constants didn't settle whether the structure is mechanically stable, and these results are for it with its symmetry kept.", "The remaining notes are on the crystal's structure and ground state.", "Another structure of this formula, a measured one (COD 1566508) in space group P-42_1m, made of separate CH₄ON₂ molecules, lies 48 meV per atom below the crystal."]}, "run_times": {"this_property": ["r²SCAN+rVV10 relaxation in a fixed cell, 5 runs (16 atoms, 288 k-points): from 7 s (1 step) to 17 s (6 steps) on 16 vCPUs (Intel Xeon), summing to 49 s.", "r²SCAN+rVV10 single point with band energies, 3 runs (16 atoms, 64 k-points): from 10 s (bands at 24 k-points) to 12 s (bands at 42 k-points) on 4 vCPUs (Intel Xeon), summing to 32 s.", "Together these used 15 vCPU-minutes."]}}